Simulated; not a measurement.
{"formula": "NaCdPO4", "space_group": "Pnma", "property": "large polarons", "method": {"name": "r²SCAN, by Fröhlich's model and Feynman's solution of it, from the band masses, the Born charges and the vibrations at Γ", "program": "dft", "known_error": "In our tests on six simple semiconductors and halides, the electrons' coupling lay within 20% of the value that follows from measurements in five (listed by Devreese, arXiv:cond-mat/0004497) and was half of it in CuCl (whose measured phonon we took from memory), and holes, edges of d or f bands and compounds of Pb, Bi or Po weren't tested."}, "notes": ["Masses are in electron masses, at the polar phonons' energy from each band edge, and α is the Fröhlich coupling. The model leaves out short-range forces, which can trap a carrier whatever its α.", "Here k is in the reciprocal vectors of the cell that is given.", "The remaining notes are on the crystal's structure and ground state.", "The gap in r²SCAN is typically 20 to 30% too narrow, by our tests."], "caution": "Some of these results are doubtful; see the notes after them.", "structure": {"cell": {"a": 10.859, "b": 6.512, "c": 5.042}, "sites": [["Na", "4a", 0, 0, 0], ["Cd", "4c", 0.2149, 0.25, 0.4824], ["P", "4c", 0.3975, 0.25, 0.9302], ["O", "4c", 0.0306, 0.25, 0.677], ["O", "4c", 0.3946, 0.25, 0.2339], ["O", "8d", 0.1698, 0.5615, 0.3064]], "relaxed_in": "r²SCAN", "starting_structure": "a measured one from the Crystallography Open Database"}, "values": {"electron_frohlich_coupling": 2.36, "electron_polaron_binding_meV": 134, "electron_polaron_mass_m_e": 0.71, "hole_frohlich_coupling": null, "hole_polaron_binding_meV": null, "hole_polaron_mass_m_e": null, "mean_longitudinal_polar_phonon_meV": 55}, "ground_state": {"method": "r²SCAN", "program": "dft", "energy_above_hull_meV_per_atom": 0, "magnetic_order": "none"}, "notes_on_the_results": {"notes": ["ε∞ is 2.78 and ε₀ is 6.76, and 1/ε∞ − 1/ε₀, as a mean over directions, is 0.212. The longitudinal polar modes that screen most lie between 23 and 137 meV. One mean stands for them only roughly.", "Electrons, at Γ: the conductivity mass is 0.44, and α uses ⟨√m⟩² = 0.45. Summed over the polar modes, α is 2.36, and with a mean phonon of 55 meV the length √(ħ/2mω) is 12.5 Å. The polaron is bound by 134 meV, and its mass is 0.71.", "Holes, at Γ: the conductivity mass is 3.6, and α uses ⟨√m⟩² = 4.4. Summed over the polar modes, α is 7.43, and with a mean phonon of 55 meV the length √(ħ/2mω) is 3.9 Å. The polaron is bound by 483 meV, and its mass is 200. With the band's anisotropy, the coupling is taken to add to the polaron's mass as α = 8.77 would in a round band. By direction and band, the masses run from about 1.8 to 10 or more, so one mass stands for them only roughly. The polaron's binding and mass are unsure, since so strongly coupled a carrier may well trap itself and hop, which a large polaron's model doesn't describe. None of these numbers for the holes counts as a value, since in r²SCAN another valley at the zone-boundary point k = (0, 0.5, 0.5), or a flat stretch of the band, lies within 0.05 eV of their edge, and the model leaves that out.", "The remaining notes are on the crystal's structure and ground state.", "The crystal's relaxation began in space group Pna2_1 with 28 atoms in the primitive cell, and ended within 0.03 Å of the higher symmetry of space group Pnma."]}, "run_times": {"this_property": ["r²SCAN DFPT Γ-point phonons, permittivity and Born charges with their ground state (28 atoms, 36 k-points, further k-points of its own for the field's response): 2.2 min on 16 vCPUs (AMD EPYC).", "r²SCAN single point with band energies (28 atoms, 36 k-points, bands at 56 k-points): 21 s on 16 vCPUs (AMD EPYC).", "r²SCAN single point with band energies, 2 runs (28 atoms, 36 k-points): 21 s (bands at 4 k-points) and 23 s (bands at 11 k-points) on 4 vCPUs (AMD EPYC).", "Together these used 43 vCPU-minutes."]}}